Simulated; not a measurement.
{"formula": "La2Rh4Zn3", "space_group": "Cmce", "property": "optical response and colour of a metal", "method": {"name": "r²SCAN", "program": "dft", "known_error": "In our tests on 21 metals, its reflectance near 633 nm missed the measured one by 4 percentage points in the median, but by 19 to 28 in copper, TiN and AuAl₂, and in an earlier test by 38 in VN."}, "notes": ["The spectrum is that of independent particles, without local fields or spin–orbit coupling. The free electrons' damping isn't calculated, but taken as 0.1 eV. The transitions between bands are smeared by 0.1 eV, and their lifetimes, which would smooth peaks and dips, are left out.", "A reflectance is a flat surface's at normal incidence, and the colour is that of its mirror reflection in daylight. They and ε are means over polarisations. The film is free-standing and has that mean ε, and the sunlight is AM1.5G. The sphere is far smaller than the wavelength, and a value for a range is a mean over photon energy.", "r²SCAN misplaces the f levels of La, so the transitions from or to them are unreliable.", "The lowest plasmon is taken as the first energy at which ε₁ rises through zero with an ε₂ under 2, or under 5 if that zero is sharp. The strongest peak of energy loss can lie far higher. Over 8 eV ε₁ often grazes zero, so the plasmon can be many eV wide, and another zero could have counted. Its energy hasn't been tested against measurement."], "values": {"unscreened_plasma_energy_of_free_electrons_eV": 2.34, "least_unscreened_plasma_energy_over_polarisations_eV": 2.11, "polarisation_of_plasmon_and_onset": "along c", "lowest_plasmon_eV": 12.28, "interband_onset_eV": null, "reflectance_percent": {"450 nm": 53, "550 nm": 55, "633 nm": 55, "650 nm": 55}, "permittivity_at_633_nm": {"ε1": 1.1, "ε2": 23}, "interband_ε2": {"0.5 eV": 55, "0.75 eV": 53, "1 eV": 42, "1.25 eV": 40, "1.5 eV": 29, "2 eV": 23, "3 eV": 16, "5 eV": 7.4}, "colour_CIELAB": {"L*": 79, "a*": -1, "b*": 2, "C*": 2}, "sunlight_absorbed_by_an_opaque_piece_percent": 42, "daylight_through_a_10_nm_film_percent": 20, "width_of_hyperbolic_range_eV": 0.0, "absorption_of_a_small_sphere_in_water_um2_per_um3": {"400 to 700 nm": 13, "700 to 1350 nm": 4.2}, "mean_interband_ε2_from_800_to_2500_nm": 43}, "structure": {"cell": {"a": 5.669, "b": 15.915, "c": 7.144}, "sites": [["La", "8f", 0, 0.1051, 0.4163], ["Rh", "8e", 0.25, 0.4279, 0.25], ["Rh", "8f", 0, 0.1704, 0.0169], ["Zn", "4a", 0, 0, 0], ["Zn", "8e", 0.25, 0.266, 0.25]], "relaxed_in": "r²SCAN", "starting_structure": "a calculated one from the Open Quantum Materials Database"}, "ground_state": {"method": "r²SCAN", "program": "dft", "energy_above_hull_meV_per_atom": 42, "magnetic_order": "none"}, "notes_on_the_results": {"notes": ["The free electrons' plasma energy is 2.34 eV (2.4 along a, 2.1 along b and 2.5 along c). The plasmon is given for light polarised along c, where the crystal conducts best. That polarisation's ε₁ first rises through zero at 0.30 eV, but with an ε₂ of 122 that is too damped to count as a plasmon. The lowest zero that is sharp, or has little loss, is the plasmon at 12.28 eV.", "For light polarised along c, the ε₂ of the transitions between bands is already over 1 at 0.3 eV, the lowest energy that is looked at, so no onset is given. A clear window, in which it stays under 1 just above the plasmon, is looked for only where the plasmon lies under 5 eV.", "At 633 nm, depending on the polarisation, it reflects 57% along a, 55% along b and 53% along c, a contrast of 4 points.", "The absorption of a small sphere of it in water has no strong, clear peak between 0.5 and 5 eV, but rises to 73 μm² per μm³ by 5 eV. The sphere's plasmon needs ε₁ near −3.5 and a small ε₂.", "From 1.99 eV to 2.44 eV, ε₁ is negative for one polarisation and positive for another, and that is the widest of several such stretches. But to count as hyperbolic it has to be larger in size than ε₂ in both, and no such range is 0.05 eV wide. Within that stretch it comes nearest at 2.24 eV, where ε is −2.1 + 20i along a, −0.69 + 21i along b and 4.8 + 25i along c."]}, "run_times": {"this_property": ["r²SCAN single point with independent-particle optics (18 atoms, 200 k-points, 100-point k-mesh for the optics, 310 bands, k·p interpolation between the k-points): 1.7 min on 16 vCPUs (AMD EPYC)."]}}